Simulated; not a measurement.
{"material": "amorphous Hf₅₇Si₃₅Sr₈ oxide", "nominal_atomic_percent": {"Hf": 19.52, "O": 65.75, "Si": 11.99, "Sr": 2.74}, "how_its_cells_were_made": "The learned potential PET-MAD-S 1.6 cooled 6 melts of about 100 atoms (starting temperature 4200 to 4500 K) at 93 to 98 K/ps, with its pressure corrected to DFT's, to 45% of their starting temperature, and then to 300 K in a few ps. VASP, in r²SCAN+rVV10 without spin, then relaxed each glass's atoms and volume at 0 K. Springs kept the hot anions from pairing. So fast a quench leaves more disorder than a real glass has, and the composition may really crystallise or unmix.", "cell": "Number 1 of 6. One cell's values scatter about the glass's.", "atoms_in_the_cell": {"Hf": 20, "O": 67, "Si": 12, "Sr": 3}, "structure": {"method": "A learned potential's quench, last relaxed in r²SCAN+rVV10 by our DFT code.", "cubic_cell_side_angstrom": 10.977, "positions_angstrom": {"Hf": [[4.13, 8.33, 0.23], [2.91, 0.44, 0.08], [7.88, 4.58, 8.25], [6.73, 7.35, 9.36], [2.84, 7.64, 6.11], [0.65, 7.08, 3.76], [9.92, 2.89, 10.53], [0.66, 9.36, 1.52], [7.56, 3.01, 2.26], [9.89, 7.37, 6.64], [6.09, 6.74, 1.94], [0.22, 1.85, 2.37], [8.49, 7.67, 3.7], [4.89, 9.27, 4.09], [0.93, 8.46, 9.25], [7.39, 9.78, 6.75], [1.32, 5.69, 0.8], [3.57, 6.12, 9.06], [2.9, 4.71, 3.5], [4.7, 4.02, 0.72]], "O": [[1.59, 10.41, 9.34], [2.44, 7.13, 10.52], [1.37, 7.39, 1.85], [4.76, 7.69, 9.22], [5.46, 2.05, 5.64], [6.34, 9.95, 5.16], [4.55, 1.45, 8.75], [10.07, 4.22, 9.01], [9.01, 5.64, 7.02], [6.88, 8.63, 2.96], [6.7, 0.42, 10.01], [10.47, 1.18, 9.66], [10.63, 9.22, 7.72], [8.09, 6.0, 10.12], [6.39, 8.23, 0.25], [7.55, 3.41, 6.7], [7.87, 8.24, 8.02], [3.21, 5.61, 7.07], [4.91, 7.35, 5.38], [9.88, 6.37, 4.64], [1.39, 9.39, 3.56], [0.83, 4.53, 7.08], [3.41, 9.41, 5.51], [0.54, 0.75, 7.32], [4.35, 0.22, 3.76], [2.92, 4.67, 1.46], [2.48, 7.8, 8.07], [4.2, 4.19, 9.55], [4.82, 6.15, 0.34], [10.41, 10.89, 2.73], [4.52, 8.19, 2.23], [4.34, 10.16, 10.05], [10.42, 5.98, 0.32], [6.98, 6.29, 4.07], [4.69, 5.69, 3.37], [8.86, 0.12, 7.05], [0.78, 7.66, 5.8], [2.5, 3.67, 5.19], [3.59, 2.41, 10.91], [5.51, 4.7, 5.68], [10.76, 8.85, 10.82], [6.56, 1.26, 2.58], [2.53, 9.44, 0.7], [3.03, 3.05, 7.62], [8.51, 1.57, 0.55], [5.8, 10.25, 7.85], [10.93, 6.73, 8.44], [4.31, 2.8, 2.63], [9.51, 2.64, 2.98], [1.19, 0.52, 1.11], [1.2, 1.17, 4.05], [7.29, 3.47, 4.18], [2.0, 1.83, 9.39], [6.37, 4.67, 1.79], [7.97, 2.81, 9.36], [6.23, 2.69, 0.35], [2.5, 6.45, 4.44], [8.21, 6.62, 1.74], [6.26, 5.66, 8.38], [8.75, 4.13, 0.82], [10.67, 10.34, 5.35], [1.59, 5.0, 9.59], [10.13, 8.3, 2.79], [0.41, 3.18, 0.82], [0.93, 5.12, 2.96], [4.46, 0.41, 1.31], [8.63, 8.52, 5.55]], "Si": [[0.85, 0.81, 8.92], [6.38, 3.29, 5.54], [7.27, 1.87, 10.46], [5.55, 6.0, 4.74], [8.86, 5.73, 0.55], [2.43, 4.22, 6.71], [0.49, 10.65, 4.01], [4.9, 1.25, 2.63], [5.33, 0.07, 9.13], [3.5, 2.68, 9.22], [0.35, 5.15, 8.55], [10.38, 10.62, 6.9]], "Sr": [[9.53, 3.98, 5.15], [7.58, 10.23, 1.31], [3.43, 1.03, 5.88]]}}, "density": {"method": "The volume that VASP's r²SCAN+rVV10 gave after the learned potential's quench.", "known_error": "It was 4% from the measured density (root mean square) in 45 oxide glasses and dense films.", "g_per_cm3": 6.58}, "thermal_conductivity": {"method": "Calculated by the harmonic theory of Allen and Feldman, in r²SCAN+rVV10 without spin, by our plane-wave PAW DFT code. That relaxed the cell's atoms again at its volume, to 0.003 eV/Å, and found its force constants by perturbation theory, at 500 eV and Γ. They were interpolated to 4×4×4 wavevectors, with the long-ranged forces of the Born charges. A mode's diffusivity sums its couplings to the others by the heat flux, and we gave that sum's delta function a Gaussian's standard deviation of 1.2 meV, which is four spacings of the lower half of the modes. The modes have Bose–Einstein statistics, and the structure is frozen at every temperature. Anharmonicity, the long free paths of sound waves, any electrons' heat and a film's interfaces are left out.", "known_error": "It usually reads low, and it failed its check on films. For about 55 bulk oxide glasses at room temperature, it gave a median 0.8 of the measured value, and 0.65 to 1.1 for eight in ten. About a quarter of those were measured as diffusivities, which we multiplied by our own heat capacities. For 19 oxide and nitride films the median was 0.8 too, but that range was 0.5 to 1.6, and it predicted the changes between one laboratory's films no better than assuming none. In–Zn and In–Ga–Zn oxides read 0.45 to 0.75, and no oxide of Hf or Zr could be checked. Other temperatures are nearly unchecked, and the cold values can be much lower still, as Si₃N₄'s was at 100 K.", "cautions": ["Some of these results are doubtful; see the notes after them."], "at_300_k_w_per_m_k": 0.653, "along_x_y_and_z_at_300_k_w_per_m_k": [0.623, 0.65, 0.688], "by_temperature_w_per_m_k": {"100 K": 0.331, "150 K": 0.449, "200 K": 0.538, "250 K": 0.604, "300 K": 0.653, "400 K": 0.718, "500 K": 0.756, "600 K": 0.78}, "notes_on_the_results": {"cautions": ["In this cell, some interpolated modes away from Γ are imaginary, and are left out."]}}, "dielectric_response": {"method": "Perturbation theory in r²SCAN+rVV10 by our DFT code, on a shifted 2×2×2 mesh, with the ions' part from the harmonic modes at Γ. One soft mode can dominate that part in a cell.", "known_error": "These weren't themselves checked against measurements. In 356 oxide cells both constants were a median 2% above those of a method in VASP, whose static constant erred by about 25% against measured oxides. That one was 1.6 to 1.8 times too high for five of nine films with much La or Zr, and only 0.4 to 0.6 of the four highest measured constants, those of Nb₂O₅, SrTa₂O₆, LaLuO₃ and a bismuth borate.", "electronic_dielectric_constant": 3.47, "static_dielectric_constant": 12.7, "mean_born_charges_e": {"Hf": 4.7, "O": -2.14, "Si": 3.47, "Sr": 2.66}}, "run_times": ["r²SCAN+rVV10 relaxation, perturbation theory with a field and Allen–Feldman sums in our DFT code (102 atoms): 744 s on 16 vCPUs (AMD EPYC)."]}